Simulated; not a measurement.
{"material": "In₀.₂₅Al₀.₇₅N/Al₀.₃₁₂₅Ga₀.₆₈₇₅N on In₀.₀₆₂₅Ga₀.₉₃₇₅N(0001)", "family": "junctions of wurtzite nitrides and oxides", "design": {"substrate": "In0.0625Ga0.9375N", "face": "0001", "first": "In0.25Al0.75N", "second": "Al0.3125Ga0.6875N"}, "junction": "In₀.₂₅Al₀.₇₅N/Al₀.₃₁₂₅Ga₀.₆₈₇₅N on In₀.₀₆₂₅Ga₀.₉₃₇₅N(0001)", "substrate": "In0.0625Ga0.9375N", "face": "0001", "method": "VASP 6.6.1, with our DFT code for larger cells. Each layer is strained to the substrate's lattice and relaxed in r²SCAN+rVV10. Its band edges are HSE06's, plus the shift that spin–orbit coupling gives the valence edge in r²SCAN. A superlattice of the two, relaxed in r²SCAN, lines them up. An alloy's conduction edge is the centre of its lowest unfolded valley. For the first layer, our DFT code then relaxed the small cell and several random ones of 256 atoms in r²SCAN+rVV10, under the same strain, and calculated their levels in HSE06. The random cells' mean edges take the place of the small cell's. They are lined up with that cell by the mean potential at their atoms. The two programs' energies are matched at the small cell's highest filled and lowest empty levels, and our DFT code's unfolded weights are scaled to match VASP's in the small cell. The superlattice, the spin–orbit shift and the structures that are shown are the small cell's.", "check_against_measurements": {"summary": "Against ten measured wurtzite junctions, all with GaN or ZnO as one side, changes in the barrier for holes were worse than predicting none. That comes from ScAlN on GaN, which missed a second-hand value (Jin et al., 2020, as quoted by Lonergan et al., 2026) by 0.79 eV. Our DFT code gives the same barrier within 0.01, and the cause is unchecked. Scandium was left out of these rules after that was seen. The other nine missed by 0.07 on average, where their measured barriers average only 0.11 and none is over 0.25, so they miss the bar too. Of four barriers for electrons, two came out at about half the measured value, and one at over twice it. Larger barriers are unchecked, and the gaps weren't scored.", "properties": {"barrier for electrons": {"bar": "missed, with only four measured junctions against the six needed, which were 0.18 eV off on barriers that average 0.33", "least_change_taken_as_resolved": "0.35 eV"}, "barrier for holes": {"bar": "missed, with an error in a change of 0.25 eV, or 0.09 without one junction with scandium, where predicting no change has 0.17 and the bar is half of that", "least_change_taken_as_resolved": "0.35 eV"}}, "failed": {"barrier for holes, counting one junction with scandium, which was then left out of the family": "an error in a change of 0.25 eV, against a bar of 0.09 and 0.17 for predicting no change"}}, "limits": "The atoms are at rest and the interfaces abrupt. Each layer is taken as coherent and uniform, whether or not it could be grown so. This method's gaps are mostly too small, by up to about 0.3 eV in cubic III–V compounds, 0.5 in cubic II–VI ones and 0.9 in ZnO, so it can close a narrow gap that is really open. On this polar face the layers' polarisation gives them fields. The barriers are the steps at the interfaces, without those. In the first layer, the small cell lines indium up in a chain, which tends to lift and split its top valence levels. That is why the edges are from larger cells. The splitting and the structures that are shown, the superlattice's too, have the chain, and aren't the random alloy's. The random cells' standard errors are only from the scatter between them, and their edges aren't known to have converged with their size. In the first layer, the highest level of some random cells is a tail state with little of Γ's weight, and their band itself lies lower. The alloy of the second layer has only its small cell. An alloy's small cell can split its top valence bands without any strain, which lifts its valence edge. The small cell also mixes the valleys, so the conduction edge can lie 0.3 eV or more above the cell's lowest level, and is then uncertain by about 0.1. The line-up is the mean over two cuts of the alloy's cell, of which the first is shown. The check against measurements was made without the larger cells, so it doesn't test that step.", "definition": "A barrier is the step in energy that a carrier meets in passing from the first layer into the second, as the mean of the superlattice's two interfaces. For electrons it is the second layer's conduction edge less the first's, and for holes the first layer's valence edge less the second's.", "barriers_eV": {"HSE06": {"electrons": 0.259, "holes": -0.121}, "HSE06 with spin–orbit coupling": {"electrons": 0.259, "holes": -0.124}}, "alignment_as_calculated": "of type II, with electrons in the first layer and holes in the second, whose edges lie 3.42 eV apart, though its smaller barrier is near enough to zero for the method's error to change the type", "fields_along_0001_in_the_superlattices_layers_MV_per_cm": [-0.2, 0.6], "first_layer": {"material": "In0.25Al0.75N", "cell": "one special quasirandom structure of 32 atoms, and 12 random cells of 256 for its edges", "unstrained_a_by_Vegards_law_A": 3.212, "mean_strain_in_plane_percent": -0.25, "strain_along_growth_axis_percent": 0.52, "mean_tensile_stress_in_plane_GPa": -0.4, "mean_bond_lengths_A": {"Al–N": 1.912, "In–N": 2.106}, "band_gap_eV": {"HSE06": 3.542, "HSE06 with spin–orbit coupling": 3.545}, "standard_errors_of_the_random_cells_mean_eV": {"valence_edge": 0.024, "conduction_edge": 0.007, "gap": 0.027}, "small_cells_HSE06_valleys_above_its_own_conduction_edge_eV": {"Γ": [0.0], "U": [1.85, 1.84, 1.84], "K": [2.32], "M": [2.67, 2.64, 2.64]}, "small_cells_r2SCAN_splitting_of_top_two_valence_bands_by_strain_and_its_low_symmetry_eV": 0.165, "small_cells_own_highest_level_above_the_valence_edge_eV": 0.059, "structure_before_relaxing": {"cell_A": [[6.408, 0.0, 0.0], [-3.204, 5.549, 0.0], [0.0, 0.0, 10.327]], "symbols": ["In", "N", "Al", "N", "Al", "N", "Al", "N", "Al", "N", "In", "N", "Al", "N", "Al", "N", "Al", "N", "Al", "N", "In", "N", "Al", "N", "Al", "N", "Al", "N", "In", "N", "Al", "N"], "positions_A": [[0.0, 1.85, 1.291], [0.0, 1.85, 3.227], [1.602, 0.925, 3.873], [1.602, 0.925, 0.645], [0.0, 1.85, 6.455], [0.0, 1.85, 8.391], [1.602, 0.925, 9.037], [1.602, 0.925, 5.809], [-1.602, 4.625, 1.291], [-1.602, 4.625, 3.227], [0.0, 3.7, 3.873], [0.0, 3.7, 0.645], [-1.602, 4.625, 6.455], [-1.602, 4.625, 8.391], [0.0, 3.7, 9.037], [0.0, 3.7, 5.809], [3.204, 1.85, 1.291], [3.204, 1.85, 3.227], [4.806, 0.925, 3.873], [4.806, 0.925, 0.645], [3.204, 1.85, 6.455], [3.204, 1.85, 8.391], [4.806, 0.925, 9.037], [4.806, 0.925, 5.809], [1.602, 4.625, 1.291], [1.602, 4.625, 3.227], [3.204, 3.7, 3.873], [3.204, 3.7, 0.645], [1.602, 4.625, 6.455], [1.602, 4.625, 8.391], [3.204, 3.7, 9.037], [3.204, 3.7, 5.809]]}, "structure_after_relaxing": {"cell_A": [[6.408, 0.0, 0.0], [-3.204, 5.549, 0.0], [0.0, 0.0, 10.365]], "symbols": ["In", "N", "Al", "N", "Al", "N", "Al", "N", "Al", "N", "In", "N", "Al", "N", "Al", "N", "Al", "N", "Al", "N", "In", "N", "Al", "N", "Al", "N", "Al", "N", "In", "N", "Al", "N"], "positions_A": [[0.014, 1.847, 1.253], [0.015, 1.721, 3.346], [1.587, 0.897, 3.875], [1.731, 0.851, 0.575], [-0.005, 1.813, 6.503], [-0.013, 1.824, 8.474], [1.606, 0.904, 9.067], [1.489, 0.839, 5.809], [-1.605, 4.647, 1.237], [-1.709, 4.716, 3.119], [-0.019, 3.73, 3.913], [-0.018, 3.846, 0.596], [-1.627, 4.624, 6.504], [-1.642, 4.619, 8.44], [-0.028, 3.708, 9.058], [-0.117, 3.625, 6.047], [3.193, 1.829, 1.276], [3.192, 1.839, 3.232], [4.82, 0.918, 3.826], [4.675, 0.868, 0.631], [3.214, 1.869, 6.462], [3.202, 1.862, 8.603], [4.786, 0.921, 9.13], [4.94, 0.99, 5.702], [1.594, 4.64, 1.231], [1.708, 4.697, 3.143], [3.221, 3.729, 3.751], [3.209, 3.691, 0.697], [1.663, 4.629, 6.528], [1.614, 4.618, 8.656], [3.211, 3.696, 9.161], [3.362, 3.787, 5.635]]}}, "second_layer": {"material": "Al0.3125Ga0.6875N", "cell": "one special quasirandom structure of 32 atoms", "unstrained_a_by_Vegards_law_A": 3.157, "mean_strain_in_plane_percent": 1.49, "strain_along_growth_axis_percent": -0.6, "mean_tensile_stress_in_plane_GPa": 6.8, "mean_bond_lengths_A": {"Al–N": 1.911, "Ga–N": 1.96}, "band_gap_eV": {"HSE06": 3.68, "HSE06 with spin–orbit coupling": 3.68}, "HSE06_valleys_above_conduction_edge_eV": {"Γ": [0.0], "U": [1.89, 1.89, 1.89], "M": [2.55, 2.55, 2.57], "K": [2.69]}, "r2SCAN_splitting_of_top_two_valence_bands_by_strain_and_the_cells_low_symmetry_eV": 0.09, "structure_before_relaxing": {"cell_A": [[6.408, 0.0, 0.0], [-3.204, 5.549, 0.0], [0.0, 0.0, 10.14]], "symbols": ["Al", "N", "Ga", "N", "Al", "N", "Ga", "N", "Al", "N", "Ga", "N", "Ga", "N", "Ga", "N", "Ga", "N", "Al", "N", "Ga", "N", "Ga", "N", "Al", "N", "Ga", "N", "Ga", "N", "Ga", "N"], "positions_A": [[0.0, 1.85, 1.267], [0.0, 1.85, 3.169], [1.602, 0.925, 3.802], [1.602, 0.925, 0.634], [0.0, 1.85, 6.337], [0.0, 1.85, 8.238], [1.602, 0.925, 8.872], [1.602, 0.925, 5.704], [-1.602, 4.625, 1.267], [-1.602, 4.625, 3.169], [0.0, 3.7, 3.802], [0.0, 3.7, 0.634], [-1.602, 4.625, 6.337], [-1.602, 4.625, 8.238], [0.0, 3.7, 8.872], [0.0, 3.7, 5.704], [3.204, 1.85, 1.267], [3.204, 1.85, 3.169], [4.806, 0.925, 3.802], [4.806, 0.925, 0.634], [3.204, 1.85, 6.337], [3.204, 1.85, 8.238], [4.806, 0.925, 8.872], [4.806, 0.925, 5.704], [1.602, 4.625, 1.267], [1.602, 4.625, 3.169], [3.204, 3.7, 3.802], [3.204, 3.7, 0.634], [1.602, 4.625, 6.337], [1.602, 4.625, 8.238], [3.204, 3.7, 8.872], [3.204, 3.7, 5.704]]}, "structure_after_relaxing": {"cell_A": [[6.408, 0.0, 0.0], [-3.204, 5.549, 0.0], [0.0, 0.0, 10.169]], "symbols": ["Al", "N", "Ga", "N", "Al", "N", "Ga", "N", "Al", "N", "Ga", "N", "Ga", "N", "Ga", "N", "Ga", "N", "Al", "N", "Ga", "N", "Ga", "N", "Al", "N", "Ga", "N", "Ga", "N", "Ga", "N"], "positions_A": [[-0.003, 1.849, 1.265], [-0.037, 1.829, 3.158], [1.593, 0.924, 3.788], [1.563, 0.909, 0.687], [-0.005, 1.848, 6.325], [-0.003, 1.852, 8.226], [1.593, 0.929, 8.893], [1.566, 0.944, 5.747], [-1.6, 4.625, 1.251], [-1.599, 4.627, 3.143], [-0.0, 3.697, 3.777], [0.003, 3.695, 0.709], [-1.598, 4.624, 6.339], [-1.599, 4.623, 8.292], [0.002, 3.691, 8.903], [0.001, 3.659, 5.737], [3.207, 1.846, 1.264], [3.238, 1.827, 3.217], [4.813, 0.923, 3.786], [4.845, 0.905, 0.682], [3.211, 1.846, 6.327], [3.206, 1.849, 8.288], [4.815, 0.927, 8.895], [4.845, 0.944, 5.691], [1.6, 4.628, 1.263], [1.598, 4.668, 3.163], [3.203, 3.706, 3.776], [3.201, 3.739, 0.697], [1.6, 4.631, 6.328], [1.599, 4.625, 8.282], [3.202, 3.701, 8.903], [3.205, 3.702, 5.726]]}}, "superlattice_before_relaxing": {"cell_A": [[6.408, 0.0, 0.0], [-3.204, 5.549, 0.0], [0.0, 0.0, 30.801]], "symbols": ["In", "N", "Al", "N", "Al", "N", "Al", "N", "Al", "N", "In", "N", "Al", "N", "Al", "N", "Al", "N", "Al", "N", "In", "N", "Al", "N", "Al", "N", "Al", "N", "In", "N", "Al", "N", "In", "N", "Al", "N", "Al", "N", "In", "N", "Al", "N", "Al", "N", "Al", "N", "Al", "N", "Al", "N", "Ga", "N", "Al", "N", "Ga", "N", "Al", "N", "Ga", "N", "Ga", "N", "Ga", "N", "Ga", "N", "Al", "N", "Ga", "N", "Ga", "N", "Al", "N", "Ga", "N", "Ga", "N", "Ga", "N", "Al", "N", "Ga", "N", "Al", "N", "Ga", "N", "Ga", "N", "Al", "N", "Al", "N", "Ga", "N"], "positions_A": [[0.014, 1.847, 1.253], [0.015, 1.721, 3.346], [1.587, 0.897, 3.875], [1.731, 0.851, 0.575], [-0.005, 1.813, 6.503], [-0.013, 1.824, 8.474], [1.606, 0.904, 9.067], [1.489, 0.839, 5.809], [-1.605, 4.647, 1.237], [-1.709, 4.716, 3.119], [-0.019, 3.73, 3.913], [-0.018, 3.846, 0.596], [-1.627, 4.624, 6.504], [-1.642, 4.619, 8.44], [-0.028, 3.708, 9.058], [-0.117, 3.625, 6.047], [3.193, 1.829, 1.276], [3.192, 1.839, 3.232], [4.82, 0.918, 3.826], [4.675, 0.868, 0.631], [3.214, 1.869, 6.462], [3.202, 1.862, 8.603], [4.786, 0.921, 9.13], [4.94, 0.99, 5.702], [1.594, 4.64, 1.231], [1.708, 4.697, 3.143], [3.221, 3.729, 3.751], [3.209, 3.691, 0.697], [1.663, 4.629, 6.528], [1.614, 4.618, 8.656], [3.211, 3.696, 9.161], [3.362, 3.787, 5.635], [0.014, 1.847, 11.618], [0.015, 1.721, 13.711], [1.587, 0.897, 14.241], [1.731, 0.851, 10.94], [-1.605, 4.647, 11.603], [-1.709, 4.716, 13.484], [-0.019, 3.73, 14.278], [-0.018, 3.846, 10.962], [3.193, 1.829, 11.641], [3.192, 1.839, 13.598], [4.82, 0.918, 14.191], [4.675, 0.868, 10.996], [1.594, 4.64, 11.596], [1.708, 4.697, 13.509], [3.221, 3.729, 14.116], [3.209, 3.691, 11.063], [-0.003, 1.849, 16.813], [-0.037, 1.829, 18.706], [1.593, 0.924, 19.336], [1.563, 0.909, 16.235], [-0.005, 1.848, 21.873], [-0.003, 1.852, 23.774], [1.593, 0.929, 24.441], [1.566, 0.944, 21.295], [-1.6, 4.625, 16.799], [-1.599, 4.627, 18.691], [-0.0, 3.697, 19.325], [0.003, 3.695, 16.257], [-1.598, 4.624, 21.887], [-1.599, 4.623, 23.84], [0.002, 3.691, 24.452], [0.001, 3.659, 21.285], [3.207, 1.846, 16.812], [3.238, 1.827, 18.765], [4.813, 0.923, 19.334], [4.845, 0.905, 16.23], [3.211, 1.846, 21.875], [3.206, 1.849, 23.836], [4.815, 0.927, 24.443], [4.845, 0.944, 21.239], [1.6, 4.628, 16.811], [1.598, 4.668, 18.711], [3.203, 3.706, 19.324], [3.201, 3.739, 16.245], [1.6, 4.631, 21.876], [1.599, 4.625, 23.83], [3.202, 3.701, 24.452], [3.205, 3.702, 21.274], [-0.003, 1.849, 26.982], [-0.037, 1.829, 28.875], [1.593, 0.924, 29.505], [1.563, 0.909, 26.404], [-1.6, 4.625, 26.968], [-1.599, 4.627, 28.859], [-0.0, 3.697, 29.494], [0.003, 3.695, 26.425], [3.207, 1.846, 26.98], [3.238, 1.827, 28.934], [4.813, 0.923, 29.502], [4.845, 0.905, 26.399], [1.6, 4.628, 26.98], [1.598, 4.668, 28.879], [3.203, 3.706, 29.493], [3.201, 3.739, 26.414]]}, "superlattice_after_relaxing": {"cell_A": [[6.408, 0.0, 0.0], [-3.204, 5.549, 0.0], [0.0, 0.0, 30.801]], "symbols": ["In", "N", "Al", "N", "Al", "N", "Al", "N", "Al", "N", "In", "N", "Al", "N", "Al", "N", "Al", "N", "Al", "N", "In", "N", "Al", "N", "Al", "N", "Al", "N", "In", "N", "Al", "N", "In", "N", "Al", "N", "Al", "N", "In", "N", "Al", "N", "Al", "N", "Al", "N", "Al", "N", "Al", "N", "Ga", "N", "Al", "N", "Ga", "N", "Al", "N", "Ga", "N", "Ga", "N", "Ga", "N", "Ga", "N", "Al", "N", "Ga", "N", "Ga", "N", "Al", "N", "Ga", "N", "Ga", "N", "Ga", "N", "Al", "N", "Ga", "N", "Al", "N", "Ga", "N", "Ga", "N", "Al", "N", "Al", "N", "Ga", "N"], "positions_A": [[0.011, 1.85, 1.245], [0.025, 1.73, 3.35], [1.598, 0.908, 3.878], [1.75, 0.869, 0.62], [0.003, 1.821, 6.517], [-0.012, 1.826, 8.494], [1.603, 0.904, 9.094], [1.495, 0.846, 5.819], [-1.594, 4.66, 1.247], [-1.699, 4.724, 3.132], [-0.005, 3.739, 3.915], [0.012, 3.869, 0.658], [-1.619, 4.63, 6.518], [-1.641, 4.622, 8.46], [-0.031, 3.708, 9.083], [-0.111, 3.632, 6.056], [3.217, 1.841, 1.277], [3.212, 1.851, 3.242], [4.836, 0.933, 3.847], [4.682, 0.867, 0.581], [3.217, 1.873, 6.479], [3.199, 1.862, 8.624], [4.785, 0.923, 9.146], [4.947, 0.999, 5.724], [1.616, 4.662, 1.255], [1.727, 4.716, 3.164], [3.235, 3.739, 3.769], [3.213, 3.706, 0.709], [1.667, 4.635, 6.545], [1.612, 4.619, 8.678], [3.211, 3.697, 9.175], [3.368, 3.792, 5.656], [-0.001, 1.837, 11.657], [-0.009, 1.706, 13.765], [1.596, 0.902, 14.248], [1.721, 0.847, 10.974], [-1.62, 4.639, 11.635], [-1.737, 4.703, 13.529], [-0.007, 3.739, 14.258], [-0.027, 3.84, 10.995], [3.191, 1.831, 11.656], [3.188, 1.841, 13.611], [4.789, 0.898, 14.233], [4.668, 0.867, 11.011], [1.595, 4.638, 11.605], [1.715, 4.698, 13.509], [3.19, 3.714, 14.176], [3.205, 3.688, 11.074], [-0.014, 1.807, 16.769], [-0.046, 1.798, 18.67], [1.585, 0.914, 19.312], [1.57, 0.877, 16.157], [-0.01, 1.843, 21.851], [-0.004, 1.851, 23.755], [1.588, 0.929, 24.432], [1.562, 0.938, 21.273], [-1.628, 4.614, 16.794], [-1.625, 4.616, 18.678], [-0.009, 3.678, 19.276], [-0.008, 3.687, 16.38], [-1.6, 4.617, 21.865], [-1.598, 4.624, 23.822], [0.001, 3.689, 24.44], [-0.005, 3.65, 21.25], [3.198, 1.836, 16.751], [3.231, 1.817, 18.718], [4.805, 0.912, 19.312], [4.817, 0.873, 16.142], [3.205, 1.836, 21.865], [3.205, 1.845, 23.828], [4.818, 0.927, 24.433], [4.837, 0.939, 21.218], [1.607, 4.618, 16.803], [1.606, 4.659, 18.696], [3.193, 3.688, 19.317], [3.191, 3.732, 16.118], [1.59, 4.623, 21.855], [1.595, 4.626, 23.813], [3.201, 3.704, 24.43], [3.198, 3.691, 21.263], [0.0, 1.857, 26.997], [-0.031, 1.843, 28.914], [1.631, 0.925, 29.484], [1.563, 0.916, 26.402], [-1.601, 4.628, 26.957], [-1.603, 4.628, 28.846], [0.009, 3.739, 29.498], [0.006, 3.699, 26.42], [3.212, 1.861, 26.958], [3.248, 1.852, 28.904], [4.792, 0.923, 29.494], [4.853, 0.912, 26.395], [1.609, 4.631, 26.967], [1.616, 4.672, 28.865], [3.209, 3.711, 29.52], [3.205, 3.749, 26.389]]}, "run_times": ["r²SCAN+rVV10 relaxation of the 32-atom cell in our DFT code (32 atoms): 41 s on 16 vCPUs (Intel Xeon).", "HSE06 levels of the 32-atom cell in our DFT code (32 atoms): 33 s on 16 vCPUs (Intel Xeon).", "r²SCAN+rVV10 relaxation of a random cell of 256 atoms in our DFT code, 12 runs (256 atoms): 103 to 705 s each on 32 vCPUs (AMD EPYC, Intel Xeon).", "HSE06 levels of a random cell of 256 atoms in our DFT code, 6 runs (256 atoms): 79 to 357 s each on 32 vCPUs (AMD EPYC, Intel Xeon).", "HSE06 levels of a random cell of 256 atoms in our DFT code, 6 runs (256 atoms): 15 to 21 s each on one H100."]}